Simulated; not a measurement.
{"material": "ScP on GaN(10-10)", "family": "contacts to nitride semiconductors", "design": {"semiconductor": "GaN", "face": "(10-10)", "contact": "ScP"}, "name": "ScP on GaN(10-10)", "semiconductor": "GaN", "semiconductor_face": "(10-10)", "contact": "ScP", "contact_structure": "relaxed from COD 2310238", "contact_space_group": "Fm-3m", "spin": "none, so any magnetic order is left out", "terminating_element": null, "segregated_element": null, "method": "Periodic cells of alternating semiconductor and contact, each with two interfaces and its own orientation of the contact, which takes the strain. The learned potential PET-MAD chose each cell's endings and arrangement. Our DFT code then relaxed all but the semiconductor's middle in r²SCAN (PAW, 480 eV). A barrier joins r²SCAN's Fermi level to the bulk's HSE06 band edges through the electrostatic potential in that middle, with spin–orbit coupling in the valence edge. It and the interface energy are means of the cell's two interfaces. The interface energy is against the bulk semiconductor and the strained contact, whose strain energy is the learned potential's, at the chemical potentials given, which are in the middle of any range that is left free, and against the pure element for any added atoms. That with no reservoir has each cell at the potentials that favour it least, of those that the two crystals allow. A relaxation has settled once its forces are under 0.12 eV/Å and the next step promises under 0.03 eV, or once they are under 0.35 eV/Å and two steps have gained under 0.03 eV.", "check_against_measurements": {"summary": "This method failed its comparison with measurements on such contacts. Against published electron barriers of 13 contacts on GaN and AlN, it was 1.16 eV off (root mean square), though studies of n-type and p-type layers differ by more than that among themselves. Within one study, the difference between two contacts was 1.00 eV off, which is worse than the 0.42 eV of predicting none. AlGaN₂, BN, most compounds and interface energies are unchecked. That comparison came before the search was made to favour stoichiometric faces, and a rerun of most of its cases was still worse than predicting none. The calculated gaps of GaN and AlN are 3.15 and 5.61 eV, against a measured 3.43 (Liu et al., MRS Proceedings) and 6.02 (Physical Review B 82, 075208, 2010). So these values are this method's, and aren't known to be a real contact's.", "properties": {}}, "notes": ["with one cell, the barrier is that of the arrangement found, and another search could give a different one", "every interface is clean and at 0 K; the search lets the outer 3 to 4 Å of each crystal mix, which for a reactive metal can take up most or all of the contact, as that may be only 11 Å thick", "the search is short and can miss the lowest arrangement, and the barriers have no image lowering or band bending", "the k-mesh is shifted to leave out the zone's centre, so states at a band's very edge aren't sampled; a negative barrier means that the Fermi level lies in the band, and its size is rough", "VASP supplied the band edges' small steps from the k-mesh to the true extrema, and the spin–orbit shift", "in choosing the cells, any more or less N than a stoichiometric face has was priced at whichever end of the semiconductor's range of chemical potentials favours it least"], "electron_barrier_eV": 1.13, "hole_barrier_eV": 2.03, "hse06_band_gap_eV": 3.15, "interface_energy_J_per_m2": 1.39, "interface_energy_with_no_reservoir_J_per_m2": 2.3, "values_are": "means over the cells", "cells_without_a_result": 0, "barrier_standard_error_eV": 0.5, "barrier_standard_error_is": "from the difference between a cell's two interfaces", "chemical_potentials_against_the_elements_eV": {"Ga": -0.65, "N": -0.65, "Sc": -1.71, "P": -1.71}, "cells": [{"contact_face": "(311)", "contact_strains_percent": [-2.1, -3.8], "area_angstrom2": 66.2, "formula": "Ga62N63P21Sc25", "electron_barrier_eV": 1.13, "hole_barrier_eV": 2.03, "interface_energy_J_per_m2": 1.39, "rough_electron_barriers_at_the_semiconductors_upper_and_lower_faces_from_the_field_in_its_middle_eV": [1.63, 0.63], "k_mesh": [4, 4, 1], "largest_force_eV_per_angstrom": 0.024, "relaxation_settled": true, "thickest_mixed_layer_angstrom": 0.8, "contact_atoms": 46, "contact_atoms_over_3.6_angstrom_from_the_semiconductors": 28, "structure_from_the_learned_potential": {"lattice_angstrom": [[-6.377, 0.0, 0.0], [-3.188, -10.388, 0.0], [-1.009, -2.974, 34.952]], "species": ["Sc", "Sc", "Sc", "P", "P", "P", "Sc", "Sc", "Sc", "P", "P", "P", "Sc", "Sc", "Ga", "Sc", "Sc", "Ga", "N", "N", "N", "Ga", "N", "N", "Ga", "Ga", "N", "N", "Ga", "Ga", "Ga", "Ga", "N", "N", "Ga", "N", "Ga", "N", "N", "N", "N", "N", "Ga", "Ga", "Ga", "Ga", "Ga", "N", "Ga", "N", "Ga", "N", "Ga", "N", "Ga", "N", "Ga", "N", "Ga", "N", "Ga", "N", "Ga", "N", "Ga", "N", "Ga", "N", "Ga", "N", "Ga", "N", "Ga", "N", "Ga", "N", "Ga", "N", "Ga", "N", "Ga", "N", "Ga", "N", "Ga", "N", "Ga", "N", "Ga", "N", "Ga", "N", "Ga", "N", "Ga", "N", "Ga", "N", "Ga", "N", "Ga", "N", "Ga", "N", "Ga", "N", "Ga", "N", "Ga", "N", "Ga", "Ga", "Ga", "Ga", "N", "N", "N", "N", "N", "N", "Ga", "Ga", "N", "Ga", "N", "Ga", "Ga", "Ga", "N", "N", "Ga", "N", "N", "Ga", "Ga", "N", "Ga", "N", "Ga", "N", "N", "Sc", "Sc", "Sc", "P", "P", "P", "Sc", "Sc", "Sc", "P", "P", "P", "Sc", "Sc", "Sc", "P", "P", "P", "Sc", "Sc", "Sc", "P", "P", "P", "Sc", "Sc", "Sc", "P", "P", "P"], "cartesian_positions_angstrom": [[-1.964, -1.606, -15.154], [-6.163, -8.557, -15.118], [-7.249, -5.083, -15.095], [-6.221, -2.889, -14.372], [-4.086, -9.803, -14.185], [-5.117, -6.35, -14.187], [-5.135, -0.698, -13.678], [-2.928, -7.61, -13.56], [-4.069, -4.086, -13.48], [-7.211, -8.991, -12.761], [-3.02, -1.77, -12.707], [-1.956, -5.328, -12.473], [-0.969, -2.997, -11.972], [-6.294, -6.883, -11.869], [-4.752, -2.35, -11.18], [-1.685, -0.075, -10.462], [-7.989, -9.497, -10.384], [-4.773, -5.005, -10.275], [-4.874, -7.056, -10.262], [-1.509, -2.1, -10.108], [-7.919, -7.316, -10.024], [-8.033, -5.359, -10.01], [-3.332, -9.676, -9.306], [-6.341, -9.735, -9.22], [-3.341, -7.699, -9.23], [-3.176, -2.635, -9.222], [-6.406, -4.608, -9.189], [-3.198, -4.626, -9.169], [-6.407, -2.668, -9.086], [-6.274, -7.768, -9.064], [-0.018, 0.035, -7.441], [-3.19, -0.018, -7.388], [-3.178, -1.975, -7.386], [-3.22, -7.159, -7.37], [-3.206, -5.207, -7.313], [-6.348, -1.934, -7.346], [-6.37, -5.204, -7.311], [-6.357, -7.147, -7.286], [-7.984, -9.76, -6.483], [-4.786, -9.768, -6.454], [-1.598, -4.552, -6.438], [-4.787, -4.539, -6.428], [-7.99, -7.807, -6.444], [-4.76, -2.584, -6.423], [-1.595, -2.593, -6.427], [-4.772, -7.817, -6.389], [-1.594, -5.197, -4.586], [-7.976, -7.155, -4.616], [-4.783, -5.19, -4.58], [-4.779, -7.146, -4.588], [-7.974, -10.38, -4.609], [-4.779, -1.949, -4.602], [-4.781, -10.389, -4.597], [-1.594, -1.956, -4.606], [-3.188, -7.789, -3.682], [-3.188, -9.746, -3.682], [-6.377, -7.789, -3.682], [-6.377, -9.746, -3.682], [-6.377, -2.595, -3.682], [-6.377, -4.552, -3.682], [-3.188, -2.595, -3.682], [-3.188, -4.552, -3.682], [-6.377, -5.192, -1.841], [-6.377, -7.148, -1.841], [-3.188, -5.192, -1.841], [-3.188, -7.148, -1.841], [-6.377, -10.386, -1.841], [-3.188, -1.955, -1.841], [-3.188, -10.386, -1.841], [-6.377, -1.955, -1.841], [-7.971, -7.789, -0.92], [-7.971, -9.746, -0.92], [-4.783, -7.789, -0.92], [-4.783, -9.746, -0.92], [-4.783, -2.595, -0.92], [-4.783, -4.552, -0.92], [-1.594, -2.595, -0.92], [-1.594, -4.552, -0.92], [-4.783, -5.192, 0.92], [-4.783, -7.148, 0.92], [-1.594, -5.192, 0.92], [-7.971, -7.148, 0.92], [-4.783, -10.386, 0.92], [-1.594, -1.955, 0.92], [-7.971, -10.386, 0.92], [-4.783, -1.955, 0.92], [-6.377, -7.789, 1.841], [-6.377, -9.746, 1.841], [-3.188, -7.789, 1.841], [-3.188, -9.746, 1.841], [-3.188, -2.595, 1.841], [-3.188, -4.552, 1.841], [-6.377, -2.595, 1.841], [-6.377, -4.552, 1.841], [-3.188, -5.192, 3.682], [-3.188, -7.148, 3.682], [-6.377, -5.192, 3.682], [-6.377, -7.148, 3.682], [-3.188, -10.386, 3.682], [-6.377, -1.955, 3.682], [-6.377, -10.386, 3.682], [-3.188, -1.955, 3.682], [-4.782, -7.789, 4.589], [-4.778, -9.746, 4.607], [-7.972, -7.794, 4.582], [-7.978, -9.75, 4.596], [-1.595, -2.588, 4.601], [-1.596, -4.544, 4.587], [-4.78, -2.596, 4.606], [-4.78, -4.552, 4.598], [-7.976, -5.184, 6.41], [-4.806, -0.008, 6.424], [-4.765, -5.179, 6.432], [-1.575, 0.013, 6.446], [-7.98, -7.143, 6.418], [-4.783, -7.144, 6.436], [-1.598, -1.942, 6.462], [-4.771, -1.964, 6.47], [-6.396, -9.743, 7.291], [-6.384, -4.515, 7.299], [-6.391, -7.789, 7.31], [-3.185, -7.813, 7.321], [-3.167, -4.556, 7.356], [-6.387, -2.556, 7.377], [-3.174, -9.766, 7.413], [-3.165, -2.61, 7.397], [-3.223, -0.027, 9.074], [-6.36, -5.145, 9.096], [-3.171, -7.15, 9.169], [-6.418, -7.095, 9.154], [-3.15, -5.188, 9.215], [-6.366, -1.925, 9.272], [-3.169, -1.963, 9.316], [-6.366, 0.044, 9.348], [-4.788, -2.749, 9.955], [-4.889, -9.642, 9.985], [-4.787, -7.707, 9.989], [-4.766, -4.607, 10.019], [-7.995, -7.834, 10.079], [-1.568, -4.615, 10.166], [-7.87, -9.75, 10.201], [-1.485, -2.539, 10.576], [-6.14, -9.529, 11.718], [-7.145, -5.667, 11.776], [-5.086, -7.2, 12.366], [-6.2, -3.53, 12.591], [-0.906, -0.384, 12.61], [-3.048, -8.503, 13.33], [-4.155, -4.904, 13.319], [-5.235, -1.477, 13.567], [-1.983, -6.197, 14.045], [-3.049, -2.754, 14.079], [-7.283, -9.662, 14.145], [-6.216, -7.464, 14.914], [-1.981, -0.564, 14.952], [-7.314, -3.983, 14.945], [-6.237, -1.799, 15.884], [-4.082, -8.712, 15.759], [-5.143, -5.265, 15.721], [-8.322, -9.963, 16.611], [-3.005, -6.512, 16.555], [-4.05, -3.048, 16.544], [-1.934, -4.306, 17.386], [-2.999, -0.831, 17.417], [-7.246, -7.763, 17.39], [-0.886, -2.097, 18.261], [-5.115, -9.01, 18.218], [-6.162, -5.558, 18.163], [-4.037, -6.818, 19.044], [-5.086, -3.341, 18.96], [-9.344, -10.257, 19.054]]}, "structure_relaxed_in_r2scan": {"lattice_angstrom": [[-6.377, 0.0, 0.0], [-3.188, -10.388, 0.0], [-1.058, -2.997, 34.935]], "species": ["Sc", "Sc", "Sc", "P", "P", "P", "Sc", "Sc", "Sc", "P", "P", "P", "Sc", "Sc", "Ga", "Sc", "Sc", "Ga", "N", "N", "N", "Ga", "N", "N", "Ga", "Ga", "N", "N", "Ga", "Ga", "Ga", "Ga", "N", "N", "Ga", "N", "Ga", "N", "N", "N", "N", "N", "Ga", "Ga", "Ga", "Ga", "Ga", "N", "Ga", "N", "Ga", "N", "Ga", "N", "Ga", "N", "Ga", "N", "Ga", "N", "Ga", "N", "Ga", "N", "Ga", "N", "Ga", "N", "Ga", "N", "Ga", "N", "Ga", "N", "Ga", "N", "Ga", "N", "Ga", "N", "Ga", "N", "Ga", "N", "Ga", "N", "Ga", "N", "Ga", "N", "Ga", "N", "Ga", "N", "Ga", "N", "Ga", "N", "Ga", "N", "Ga", "N", "Ga", "N", "Ga", "N", "Ga", "N", "Ga", "N", "Ga", "Ga", "Ga", "Ga", "N", "N", "N", "N", "N", "N", "Ga", "Ga", "N", "Ga", "N", "Ga", "Ga", "Ga", "N", "N", "Ga", "N", "N", "Ga", "Ga", "N", "Ga", "N", "Ga", "N", "N", "Sc", "Sc", "Sc", "P", "P", "P", "Sc", "Sc", "Sc", "P", "P", "P", "Sc", "Sc", "Sc", "P", "P", "P", "Sc", "Sc", "Sc", "P", "P", "P", "Sc", "Sc", "Sc", "P", "P", "P"], "cartesian_positions_angstrom": [[-1.948, -1.557, -15.147], [-6.158, -8.511, -15.122], [-7.23, -5.036, -15.114], [-6.216, -2.847, -14.319], [-4.091, -9.756, -14.138], [-5.103, -6.303, -14.179], [-5.149, -0.642, -13.664], [-2.924, -7.574, -13.592], [-4.056, -4.049, -13.502], [-7.201, -8.947, -12.756], [-3.027, -1.723, -12.647], [-1.945, -5.293, -12.455], [-0.971, -2.967, -11.945], [-6.269, -6.862, -11.872], [-4.776, -2.216, -11.174], [-1.672, -0.07, -10.497], [-7.982, -9.492, -10.4], [-4.78, -5.002, -10.254], [-4.87, -7.052, -10.234], [-1.511, -2.064, -10.059], [-7.918, -7.313, -10.001], [-8.041, -5.356, -10.03], [-3.318, -9.674, -9.29], [-6.334, -9.732, -9.221], [-3.333, -7.698, -9.22], [-3.165, -2.628, -9.225], [-6.421, -4.601, -9.182], [-3.201, -4.609, -9.166], [-6.388, -2.655, -9.099], [-6.273, -7.768, -9.064], [-0.018, 0.039, -7.45], [-3.186, -0.01, -7.404], [-3.177, -1.965, -7.378], [-3.219, -7.148, -7.351], [-3.21, -5.198, -7.32], [-6.344, -1.929, -7.344], [-6.377, -5.2, -7.321], [-6.358, -7.142, -7.272], [-7.982, -9.754, -6.482], [-4.785, -9.76, -6.452], [-1.601, -4.546, -6.432], [-4.793, -4.534, -6.425], [-7.989, -7.804, -6.444], [-4.758, -2.578, -6.426], [-1.59, -2.588, -6.438], [-4.773, -7.812, -6.388], [-1.595, -5.195, -4.591], [-7.976, -7.153, -4.609], [-4.784, -5.189, -4.585], [-4.779, -7.143, -4.58], [-7.974, -10.379, -4.616], [-4.778, -1.947, -4.598], [-4.781, -10.39, -4.604], [-1.592, -1.956, -4.606], [-3.188, -7.789, -3.682], [-3.188, -9.746, -3.682], [-6.377, -7.789, -3.682], [-6.377, -9.746, -3.682], [-6.377, -2.595, -3.682], [-6.377, -4.552, -3.682], [-3.188, -2.595, -3.682], [-3.188, -4.552, -3.682], [-6.377, -5.192, -1.841], [-6.377, -7.148, -1.841], [-3.188, -5.192, -1.841], [-3.188, -7.148, -1.841], [-6.377, -10.386, -1.841], [-3.188, -1.955, -1.841], [-3.188, -10.386, -1.841], [-6.377, -1.955, -1.841], [-7.971, -7.789, -0.92], [-7.971, -9.746, -0.92], [-4.783, -7.789, -0.92], [-4.783, -9.746, -0.92], [-4.783, -2.595, -0.92], [-4.783, -4.552, -0.92], [-1.594, -2.595, -0.92], [-1.594, -4.552, -0.92], [-4.783, -5.192, 0.92], [-4.783, -7.148, 0.92], [-1.594, -5.192, 0.92], [-7.971, -7.148, 0.92], [-4.783, -10.386, 0.92], [-1.594, -1.955, 0.92], [-7.971, -10.386, 0.92], [-4.783, -1.955, 0.92], [-6.377, -7.789, 1.841], [-6.377, -9.746, 1.841], [-3.188, -7.789, 1.841], [-3.188, -9.746, 1.841], [-3.188, -2.595, 1.841], [-3.188, -4.552, 1.841], [-6.377, -2.595, 1.841], [-6.377, -4.552, 1.841], [-3.188, -5.192, 3.682], [-3.188, -7.148, 3.682], [-6.377, -5.192, 3.682], [-6.377, -7.148, 3.682], [-3.188, -10.386, 3.682], [-6.377, -1.955, 3.682], [-6.377, -10.386, 3.682], [-3.188, -1.955, 3.682], [-4.783, -7.789, 4.602], [-4.777, -9.745, 4.595], [-7.972, -7.796, 4.592], [-7.976, -9.75, 4.585], [-1.595, -2.592, 4.608], [-1.595, -4.545, 4.577], [-4.78, -2.598, 4.614], [-4.779, -4.552, 4.59], [-7.976, -5.19, 6.412], [-4.801, -0.009, 6.428], [-4.765, -5.186, 6.436], [-1.575, 0.014, 6.447], [-7.98, -7.146, 6.416], [-4.788, -7.148, 6.439], [-1.598, -1.942, 6.454], [-4.767, -1.964, 6.462], [-6.39, -9.742, 7.282], [-6.383, -4.516, 7.284], [-6.4, -7.791, 7.341], [-3.183, -7.813, 7.341], [-3.166, -4.56, 7.346], [-6.388, -2.564, 7.372], [-3.173, -9.764, 7.393], [-3.161, -2.618, 7.399], [-3.216, -0.031, 9.081], [-6.365, -5.155, 9.093], [-3.175, -7.162, 9.167], [-6.436, -7.103, 9.165], [-3.152, -5.204, 9.225], [-6.373, -1.927, 9.246], [-3.159, -1.972, 9.291], [-6.35, 0.046, 9.332], [-4.787, -2.751, 9.922], [-4.873, -9.66, 9.982], [-4.796, -7.723, 9.978], [-4.773, -4.602, 10.011], [-8.034, -7.829, 10.205], [-1.566, -4.604, 10.147], [-7.863, -9.777, 10.171], [-1.478, -2.544, 10.573], [-6.177, -9.474, 11.716], [-7.144, -5.664, 11.764], [-5.08, -7.167, 12.358], [-6.217, -3.513, 12.597], [-0.943, -0.363, 12.599], [-3.05, -8.456, 13.322], [-4.17, -4.868, 13.355], [-5.265, -1.447, 13.568], [-1.995, -6.169, 14.06], [-3.074, -2.715, 14.084], [-7.296, -9.644, 14.141], [-6.234, -7.429, 14.91], [-2.004, -0.529, 14.959], [-7.344, -3.959, 14.941], [-6.26, -1.771, 15.885], [-4.101, -8.675, 15.747], [-5.172, -5.234, 15.743], [-8.345, -9.938, 16.596], [-3.03, -6.479, 16.548], [-4.086, -3.019, 16.56], [-1.968, -4.276, 17.393], [-3.024, -0.804, 17.418], [-7.271, -7.734, 17.39], [-0.911, -2.072, 18.231], [-5.134, -8.983, 18.197], [-6.203, -5.526, 18.165], [-4.067, -6.791, 19.052], [-5.122, -3.319, 18.97], [-9.375, -10.231, 19.037]]}}], "notes_on_the_results": {"notes": ["the search could add or remove atoms at the chemical potentials given, as if from a reservoir, and the interface energy includes what that gained; had the two crystals been their only source, with pure elements left over, the same cells would give 2.30 J/m², or less if those elements reacted in turn"]}, "run_times": ["structure search with the learned potential PET-MAD (171 atoms): 701 s on 16 vCPUs (AMD EPYC).", "r²SCAN relaxation in our DFT code (171 atoms): 259 s on 16 vCPUs (Intel Xeon).", "r²SCAN single point in our DFT code (171 atoms): 875 s on 16 vCPUs (AMD EPYC)."]}